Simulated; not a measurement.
{"formula": "KO2", "space_group": "Immm", "property": "a calculation that gave no result", "of": {"calculation": "the Raman spectrum"}, "method": {"name": "the Raman spectrum, for the crystal as relaxed in r²SCAN", "program": "dft"}, "notes": ["The remaining notes are on the crystal's structure and ground state.", "Where the moments lie on non-metals, the gap in r²SCAN can be far narrower than a hybrid functional's.", "r²SCAN can choose the wrong magnetic order, or give one to a crystal that really has none."], "caution": "The crystal's structure or ground state is in some doubt; see the notes after the results.", "structure": {"cell": {"a": 3.688, "b": 4.07, "c": 6.714}, "sites": [["K", "2a", 0, 0, 0], ["O", "4i", 0, 0, 0.4007]], "relaxed_in": "r²SCAN", "starting_structure": "a measured one from the Crystallography Open Database"}, "ground_state": {"method": "r²SCAN", "program": "dft", "energy_above_hull_meV_per_atom": 0, "magnetic_order": "ferromagnetic", "kind_of_order_is_decided_in_this_method": false}, "notes_on_the_results": {"notes": ["The electrons settled in another state.", "The remaining notes are on the crystal's structure and ground state.", "Its volume ends 8% smaller than in the measured structure from which it began, which is beyond the usual error.", "The crystal's relaxation began in space group I4/mmm with 3 atoms in the primitive cell, and didn't keep that symmetry.", "The magnetic order is undecided, since the lowest states are too close to rank with confidence."]}, "run_times": {"this_calculation": ["r²SCAN finite-difference Γ-point phonons with their ground state (3 atoms, 4,000 k-points, spin-polarised): 5.8 min on 16 vCPUs (Intel Xeon)."]}}